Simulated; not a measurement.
{"formula": "BaTe4O9", "space_group": "C2/c", "property": "point defect", "of": {"defect": "La on Ba's site"}, "method": {"name": "r²SCAN supercell at one k-point, searched from several starting structures in PBEsol, relaxed in VASP, given its energies by single points in our DFT code, corrected for its size, and set against HSE06's band edges", "program": "VASP 6.6.1 for the supercells' structures, with our DFT code for their energies, our DFT code for the band edges and the permittivity, and pydefect 0.10.1 for the correction", "known_error": "Twenty donors' levels were 0.15 eV from measured ones on average, but the seven deeper than 0.1 eV were 0.4 off and the worst 1.4; formation energies were 0.5 eV off for Schottky and Frenkel pairs, nearly all in halides, and a like calculation of neutral oxygen vacancies was 0.8 eV off. All those tests but the oxygen vacancies' had VASP's energies for the supercells, and not our DFT code's. The cells weren't relaxed again in our DFT code, which would usually change the energies only slightly. A capture's relaxation and emission peak are more sensitive to that."}, "notes": ["Charges from +1 to −1 were calculated, in a supercell of 112 atoms whose images lie 9.1 Å apart. There, at one mean-value k-point, away from Γ, VASP relaxed eleven defect structures with PBEsol, and then, with r²SCAN, the best at each charge that the defect held. A relaxation stops, often at its first step in the second functional, once it is predicted to gain under 4 meV more in the first or 8 meV in the second, and that gain is counted. One that runs out of steps may have up to 50 meV left. The size correction (after Kumagai and Oba) uses a static permittivity of 10 to 32 by axis.", "Where La has a partly filled d or f shell, its levels are less sure, since r²SCAN misplaces such a shell.", "This La has its usual valence at a charge of +1, so at −1 the last electrons may be trapped on the host's atoms beside it. Only the nearest neighbours are listed, so longer bonds may be left out. HSE06 often makes so wide a gap too narrow, by a few tenths of an eV or, in the widest, by over 2 eV, so levels may lie further from one edge or both than is given, and one just inside the true gap may be missed. The edges' error also passes into the formation energies of charged states, and of those with a shallow or localised carrier.", "The remaining notes are on the crystal's structure and ground state.", "The gap in r²SCAN is typically 20 to 30% too narrow, by our tests."], "caution": "Some of these results are doubtful; see the notes after them.", "structure": {"cell": {"a": 19.693, "b": 4.55, "c": 23.294, "beta": 113.13}, "sites": [["Ba", "8f", 0.2089, 0.2174, 0.1596], ["Te", "8f", 0.0398, 0.323, 0.6528], ["Te", "8f", 0.0831, 0.348, 0.5086], ["Te", "8f", 0.1129, 0.1727, 0.2813], ["Te", "8f", 0.197, 0.0159, 0.4498], ["O", "8f", 0.0064, 0.4975, 0.0566], ["O", "8f", 0.0602, 0.2833, 0.1822], ["O", "8f", 0.0906, 0.2145, 0.746], ["O", "8f", 0.1128, 0.2611, 0.4349], ["O", "8f", 0.1261, 0.2633, 0.6412], ["O", "8f", 0.1361, 0.311, 0.0321], ["O", "8f", 0.1672, 0.0651, 0.8607], ["O", "8f", 0.203, 0.2355, 0.2763], ["O", "8f", 0.2383, 0.1782, 0.551]], "relaxed_in": "r²SCAN", "starting_structure": "a measured one from the Crystallography Open Database"}, "values": {"host_band_gap_eV": 4.3, "stable_charges": [1, -1], "transition_levels": [{"charges": "+1/-1", "above_valence_band_eV": 3.13, "below_conduction_band_eV": 1.17}], "formation_energy_with_fermi_level_at_valence_band_top_eV": {"+1": -1.52, "0": 1.95, "-1": 4.73}, "formation_energy_with_fermi_level_in_mid_gap_eV": 0.63, "growth_for_these_energies": {"favours_the_defect": "most", "chemical_potentials_from_elements_at_0_K_eV": {"La": -8.1, "Ba": -6.09}, "in_equilibrium_with": ["elemental Te", "solid TeO₂ from the Materials Project", "solid La₂Te₄O₁₁ from the Materials Project"]}, "capture_of_a_carrier": {"charge_before": -1, "captures": "hole", "zero_phonon_line_eV": 2.79, "relaxation_energy_eV": 1.3, "mean_phonon_energy_meV": 44, "huang_rhys_factor": null, "classical_barrier_to_nonradiative_capture_eV": 0.43, "emission_peak_if_radiative_eV": 1.49, "emission_width_at_300_K_eV": 0.68}}, "ground_state": {"method": "r²SCAN", "program": "our DFT code", "energy_above_hull_meV_per_atom": 0, "magnetic_order": "none"}, "notes_on_the_results": {"notes": ["Aligned by the mean electrostatic potential, HSE06's valence-band top lies 0.51 eV below r²SCAN's, and its conduction-band bottom 0.27 eV above r²SCAN's, whose gap is 3.52 eV with the supercell's settings. These values leave out spin–orbit coupling, which narrows the ground state's gap by 0.07 eV. Unless it is said below, a deep level stays put while those edges move, so its depth changes by that edge's shift.", "The formation energies and levels are from single points in our DFT code with r²SCAN, at the same k-point, on the structures that VASP relaxed: the perfect cell's and the defect's at charges of +1, 0 and −1. The elements' energies are our DFT code's too, as the chemical potentials are. The structures, the spins, the orbitals that decide which states count and the relaxation that follows a capture are VASP's. So are r²SCAN's own gap and band edges above, and the energy by which the perfect crystal traps a carrier, which therefore compares only roughly with the energies here.", "The level (+1/−1) takes more than one electron at once (negative U), and there the charge 0 lies 0.34 eV higher.", "At a charge of +1, it has 8 O at 2.47 to 3.20 Å, where Ba had 8 O at 2.66 to 3.19 Å. At a charge of −1, it has 8 O at 2.40 to 3.00 Å, where Ba had 8 O at 2.66 to 3.19 Å, and lies 0.3 Å off the site, and one Te atom has moved 0.8 Å off its site.", "At a charge of −1 the defect can capture a hole from the valence-band top, which frees 2.79 eV. The atoms then move, by 10.6 amu^½ Å in mass-weighted distance, and give 1.30 eV to phonons, so the emission peaks at 1.49 eV. Of that relaxation, 0.16 eV is the correction for the cell's size, mostly for the ions' polarisation beyond it. The motion and its forces are only those within the cell. By the forces that set off that motion, the phonons' mean energy is 44 meV, and so the Huang–Rhys factor is 29. That makes the band 0.56 eV wide at half its height in the cold, and 0.68 eV at 300 K. The two states' parabolas cross 0.43 eV up, which is the classical barrier to capture without light. Any error in HSE06's gap passes into these energies. This capture is at the level (0/−1), 2.79 eV above the valence-band top and 1.51 eV below the conduction-band bottom. That isn't among the levels above, since the state at a charge of 0 misses being stable by 0.34 eV where it comes nearest. In that state, with one unpaired electron and 55% of the atoms' spin on one Te, it has 8 O at 2.41 to 3.11 Å, where Ba had 8 O at 2.66 to 3.19 Å. Stiff modes rule the phonons' mean energy, and far softer ones the atoms' motion, so that Huang–Rhys factor can't be trusted. The hole is taken from its band's edge, though by this method it first traps itself in this crystal, by 0.46 eV, which would lower the zero-phonon line by as much. In our tests in GaN, this method's emission peaks were 0.15 to 0.9 eV too low.", "O₂ is taken as no richer than at 1000 K and 1 bar, and all else is at 0 K. With the Fermi level less than 1.52 eV above the valence-band top its energy is below zero, so it would form until it had pushed the Fermi level back."]}, "run_times": {"this_property": ["Our DFT code, HSE06 single point with band energies (56 atoms, 12 k-points, bands at 3 k-points): 13 min on 32 vCPUs (AMD EPYC).", "Our DFT code, r²SCAN single point with band energies (56 atoms, 40 k-points, bands at 4 k-points): 27 s on 16 vCPUs (AMD EPYC).", "Our DFT code, r²SCAN DFPT Γ-point phonons, permittivity and Born charges with their ground state (56 atoms, 12 k-points, further k-points of its own for the field's response): 5.2 min on 16 vCPUs (AMD EPYC).", "pydefect, finite-size charge corrections, 11 runs: 2 to 3 s each on 4 vCPUs (Intel Xeon), summing to 23 s.", "Our DFT code, r²SCAN single point, 4 runs (112 atoms, 1 k-point): from 1.7 min to 2.3 min (both of those: charged cell) on 4 vCPUs (Intel Xeon), summing to 7.9 min.", "Its runs, timed or not, include those on the perfect crystal, and any on an element, but not those behind its hull of competing phases."]}}